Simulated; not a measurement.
{"formula": "NiRh3Pt4", "space_group": "C2/m", "property": "magnetocrystalline anisotropy and orbital moments", "method": {"name": "r²SCAN with spin–orbit coupling, in the projected form, by second variation, summed by tetrahedra, without the spins' canting", "program": "dft", "known_error": "On 20 ferromagnetic metals in our tests, given their measured structures and orders, it had the measured easy direction for 16 and the anisotropy constant within a factor of two for 10, but another order can reverse its sign. r²SCAN has no unique form for spins that can tilt. On 60 random magnets with small cells, in the DFT code but with smearing, older PAW data and coarser k-meshes, the spin–orbit part in its multicollinear form, which we trust less, differed from the projected form's by a median of 21%, and had the other sign for 6."}, "notes": ["The anisotropy field is 2K/M, the magnetic hardness is √(K/μ₀M²), and the bound on the energy product is for a coercivity as large as that field.", "With so heavy an element, second variation can be a third off a self-consistent result.", "The anisotropy is for 0 K, and includes the dipolar energy. We haven't tested the orbital moments against measurements.", "An element's sites are numbered as they come in the structure.", "The remaining notes are on the crystal's structure and ground state.", "r²SCAN can give a metal moments that are too large, or that the real one lacks, and can choose the wrong order."], "structure": {"cell": {"a": 17.787, "b": 2.734, "c": 4.716, "beta": 94.92}, "sites": [["Ni", "2a", 0, 0, 0], ["Rh", "2d", 0, 0.5, 0.5], ["Rh", "4i", 0.2508, 0, 0.7508], ["Pt", "4i", 0.1232, 0, 0.376], ["Pt", "4i", 0.3784, 0, 0.122]], "relaxed_in": "r²SCAN", "starting_structure": "a calculated one from the Alexandria database"}, "values": {"anisotropy_constant_MJ_per_m3": 2.01, "anisotropy_energy_meV_per_magnetic_atom": 1.4, "easy_axis": "[1 0 −0.19]", "hard_axis": "b", "direction_is_clear_of_the_k_point_error": true, "anisotropy_field_T": 17, "magnetic_hardness_parameter": 5.38, "bound_on_the_energy_product_kJ_per_m3": 17, "spin_magnetisation_T": 0.3, "orbital_moments_μB": {"spins along [1 0 −0.19]": {"Ni": 0.055, "Rh1": 0.056, "Rh2": 0.022, "Pt1": 0.028, "Pt2": 0.038}, "spins along [0.04 0 1]": {"Ni": 0.023, "Rh1": 0.047, "Rh2": 0.025, "Pt1": 0.028, "Pt2": 0.055}}}, "ground_state": {"method": "r²SCAN", "program": "dft", "energy_above_hull_meV_per_atom": 43, "magnetic_order": "ferromagnetic"}, "notes_on_the_results": {"notes": ["Spin–orbit coupling is added to the collinear state by second variation. In r²SCAN the spin moments within atomic spheres are Ni 1.16, Rh1 0.48, Rh2 0.27, Pt1 0.18, Pt2 0.23 μB. The magnetic atoms are taken to be those of Ni.", "The easiest direction is [1 0 −0.19]. Spins along [0.04 0 1] cost 1.43 meV per magnetic atom more, and along b, the hardest, 3.21. The barrier between the first two is K = 2.01 MJ/m³, to within about 0.12 from the k-points and how they are summed.", "In meV per magnetic atom, the energy along [0.04 0 1] less that along [1 0 −0.19] is made of +1.31 from spin–orbit coupling in second variation with smearing, +0.13 from removing the smearing and −0.01 from the dipolar fields between the atoms (without a sample's shape). Half the change in each element's spin–orbit energy is Ni +0.29, Rh +0.07, Pt +1.28. That splits what two elements cause together equally between them, and would add up to the first part if second order were exact.", "Orbital moments are means over a site's atoms, projected on orthogonalised (Löwdin) atomic orbitals, in second variation, and positive where parallel to the atom's spin.", "The dipolar part is summed over the spin density of the run without spin–orbit coupling. It leaves out each atom's field on itself, taking an atom to be all the points that lie nearest to it.", "In its projected form, r²SCAN sees the spin density only along the direction that is being tested, so a tilt of the spins away from that direction has no exchange field. Symmetry lets the spins cant when they lie along some of these directions. The projected form leaves out the energy of that canting, which can exceed the whole anisotropy, and reverse its sign.", "The finest k-mesh has 10,935 points. The directions' energies are summed on it by tetrahedra, which have no smearing but converge more slowly with the k-mesh. The density, the spin and orbital moments and the elements' shares have a Gaussian smearing of 0.1 eV. The PAW data and the cutoff, of 627 eV, are the defaults of the DFT code."]}, "run_times": {"this_property": ["r²SCAN single point (8 atoms, 405 k-points, spin-polarised): 70 s on 8 vCPUs (Intel Xeon).", "NumPy and SciPy, dipolar sum over the spin density: 5 s on 8 vCPUs (Intel Xeon).", "r²SCAN single point with force-theorem magnetic anisotropy, continued from the converged state, 2 runs (8 atoms, 405 k-points, spin-polarised): 7.2 min (3,240-point k-mesh for the non-self-consistent bands) and 21 min (10,935-point k-mesh for the non-self-consistent bands) on 8 vCPUs (Intel Xeon).", "Together these used 3.9 vCPU-hours."]}}